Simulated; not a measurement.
{"material": "amorphous Ta₀.₉Si₀.₁O₂.₄₅ on SiGe", "family": "amorphous insulators on silicon, germanium and other cubic channels", "design": {"channel": "SiGe", "host": "Ta", "guest": "Si", "share": 0.1, "nitrogen": 0}, "what": "one periodic stack of amorphous Ta₀.₉Si₀.₁O₂.₄₅ and SiGe(001), with two interfaces", "formula": "Ta30Ge44O97Si47", "method": "A stack is periodic, with two abrupt interfaces on SiGe(001), and has no native oxide, interlayer, hydrogen or fixed charge. The insulator has just enough extra anions to take the electrons of the faces' cut bonds. The channel is an unstrained, ordered cell of eight atoms, and not a random alloy. The insulator was melted and quenched between the faces by the learned potential PET-MAD, with every mass set to 25 u, under restraints that keep the channel whole, its back bonds free of anions, the anions apart and the film unpolarised. Then r²SCAN relaxed it for up to about eight steps at one k-point, with the channel's inner planes held, and lined up the two sides by the potentials at their atoms. The insulator's edges are medians over 6 cells of the glass alone, which PET-MAD quenched and r²SCAN relaxed. They are from PBE0 with 1/ε∞ of exact exchange, in one snapshot of PET-MAD's zero-point and 300 K vibrations. The channel's edges are HSE06's at r²SCAN's lattice, with the valence edge raised as spin–orbit coupling raises r²SCAN's. The code is our DFT code, but for the channel's lattice and spin–orbit shift and the glass's ε∞, which are VASP's.", "check_against_measurements": {"summary": "This method failed its check, against internal photoemission from one group on 12 channels and photoemission from seven groups on silicon. Between channels, a change in the insulator's conduction edge over the channel's valence edge was 0.68 eV off (root mean square), where 0.5 was allowed and predicting no change gives 0.70. A change of insulator was 0.69 eV off for electrons, against 0.64, and 0.87 for holes, against 0.92. Without silica, both were about twice as far off as predicting no change. Against internal photoemission, the conduction edges of insulators other than silica lay 0.5 eV too low on silicon, on average, and 0.5 eV too high on germanium. Barriers for holes were 0.7 eV too high on average, and Al₂O₃'s and HfO₂'s on silicon 0.9 to 2.3 eV too high. Nine of the alloy channels weren't compared, SiGe among them. The channel's gap, which the barrier for electrons subtracts, is unchecked, as are the density, the permittivity and the bonds.", "properties": {}}, "caveats": ["The potential feels no long-range field, and it sets where the ions near the interface end up, and so the interface's dipole. Melting eight pairs again in r²SCAN moved their mean barriers by up to 0.7 eV, and the standard errors leave that out.", "A stack has a gap if r²SCAN gives it over 0.3 eV at its one k-point. The others are averaged in, and the mean is unsound if they are the majority.", "By our own rule, a cell is partly crystallised if its cations' strongest Bragg peak is over half a perfect crystal's. Glassy ones have 0.15 to 0.4 of it, and some lie between.", "The hybrid's gaps of these glasses can miss those of real films by about 2 eV either way. Silica's is 9.9 eV against a measured 8.9 (Afanas'ev and Stesmans, 2000)."], "this_stack": {"electron_barrier_ev": 1.32, "hole_barrier_ev": 3.588, "r2scan_gap_at_one_k_point_ev": 0.929}, "mean_of_all_stacks": {"electron_barrier_ev": 1.037, "hole_barrier_ev": 3.871, "percent_with_a_gap": 90.0}, "partly_crystallised": false, "strongest_bragg_peak_of_the_cations": 0.375, "mean_atom_of_the_channel_faces": {"bonds_to_insulator_anions": 2.062, "bonds_to_insulator_cations": 0.0, "bonds_along_the_face": 0.0, "share_with_under_four_bonds": 0.0}, "largest_force_left_ev_angstrom": 0.222, "quench_ps": 13.8, "structure_from_learned_potential": {"lattice_angstrom": [[11.106, 0.0, 0.0], [0.0, 11.106, 0.0], [0.0, 0.0, 32.097]], "sites_fractional": [["Si", 0.9868, 0.9834, 0.4343], ["Ge", 0.2753, 0.2908, 0.4328], ["Si", 0.0168, 0.5188, 0.4308], ["Ge", 0.2125, 0.7378, 0.4407], ["Si", 0.5385, 0.997, 0.4349], ["Ge", 0.7193, 0.2274, 0.4328], ["Si", 0.4789, 0.5013, 0.4394], ["Ge", 0.7799, 0.7803, 0.4269], ["Si", 0.127, 0.3854, 0.3877], ["Ge", 0.3866, 0.1207, 0.3965], ["Si", 0.1191, 0.8766, 0.3906], ["Ge", 0.3733, 0.6349, 0.3941], ["Si", 0.609, 0.3811, 0.3933], ["Ge", 0.8825, 0.1301, 0.3918], ["Si", 0.6323, 0.8817, 0.3839], ["Ge", 0.8846, 0.6263, 0.3872], ["Si", 0.0061, 0.2529, 0.3473], ["Ge", 0.2504, 0.004, 0.3496], ["Si", 0.0057, 0.7527, 0.345], ["Ge", 0.2523, 0.5102, 0.3462], ["Si", 0.5006, 0.2486, 0.3482], ["Ge", 0.7567, 0.0096, 0.3445], ["Si", 0.5025, 0.7506, 0.3474], ["Ge", 0.7441, 0.4992, 0.3485], ["Si", 0.1223, 0.125, 0.3028], ["Ge", 0.3778, 0.375, 0.3028], ["Si", 0.1223, 0.625, 0.3028], ["Ge", 0.3778, 0.875, 0.3028], ["Si", 0.6223, 0.125, 0.3028], ["Ge", 0.8778, 0.375, 0.3028], ["Si", 0.6223, 0.625, 0.3028], ["Ge", 0.8778, 0.875, 0.3028], ["Si", 0.0027, 0.0, 0.2595], ["Ge", 0.2472, 0.25, 0.2595], ["Si", 0.0027, 0.5, 0.2595], ["Ge", 0.2472, 0.75, 0.2595], ["Si", 0.5027, 0.0, 0.2595], ["Ge", 0.7472, 0.25, 0.2595], ["Si", 0.5027, 0.5, 0.2595], ["Ge", 0.7472, 0.75, 0.2595], ["Si", 0.1223, 0.375, 0.2163], ["Ge", 0.3778, 0.125, 0.2163], ["Si", 0.1223, 0.875, 0.2163], ["Ge", 0.3778, 0.625, 0.2163], ["Si", 0.6223, 0.375, 0.2163], ["Ge", 0.8778, 0.125, 0.2163], ["Si", 0.6223, 0.875, 0.2163], ["Ge", 0.8778, 0.625, 0.2163], ["Si", 0.0027, 0.25, 0.173], ["Ge", 0.2472, 0.0, 0.173], ["Si", 0.0027, 0.75, 0.173], ["Ge", 0.2472, 0.5, 0.173], ["Si", 0.5027, 0.25, 0.173], ["Ge", 0.7472, 0.0, 0.173], ["Si", 0.5027, 0.75, 0.173], ["Ge", 0.7472, 0.5, 0.173], ["Si", 0.1223, 0.125, 0.1298], ["Ge", 0.3778, 0.375, 0.1298], ["Si", 0.1223, 0.625, 0.1298], ["Ge", 0.3778, 0.875, 0.1298], ["Si", 0.6223, 0.125, 0.1298], ["Ge", 0.8778, 0.375, 0.1298], ["Si", 0.6223, 0.625, 0.1298], ["Ge", 0.8778, 0.875, 0.1298], ["Si", 0.0002, 0.0045, 0.0864], ["Ge", 0.2498, 0.2463, 0.0865], ["Si", 0.0031, 0.5027, 0.0881], ["Ge", 0.2437, 0.75, 0.0852], ["Si", 0.5104, 0.9979, 0.0867], ["Ge", 0.7433, 0.2496, 0.0859], ["Si", 0.5004, 0.5076, 0.0871], ["Ge", 0.7505, 0.7411, 0.0872], ["Si", 0.1199, 0.3747, 0.0464], ["Ge", 0.3989, 0.1355, 0.0451], ["Si", 0.1188, 0.8818, 0.0433], ["Ge", 0.3791, 0.6303, 0.0417], ["Si", 0.6267, 0.3907, 0.0454], ["Ge", 0.874, 0.1237, 0.042], ["Si", 0.6238, 0.8633, 0.0443], ["Ge", 0.9088, 0.6492, 0.0448], ["Si", 0.9777, 0.2759, 0.0048], ["Ge", 0.2779, 0.9904, 0.0092], ["Si", 0.0256, 0.81, 0.9821], ["Ge", 0.2581, 0.4849, 0.003], ["Si", 0.4847, 0.2939, 0.0038], ["Ge", 0.7737, 0.96, 0.0013], ["Si", 0.4816, 0.7729, 0.9983], ["Ge", 0.7882, 0.4979, 0.0088], ["O", 0.4727, 0.6704, 0.8582], ["O", 0.2555, 0.385, 0.8237], ["O", 0.5295, 0.4914, 0.9163], ["Ta", 0.7129, 0.2571, 0.7064], ["O", 0.2703, 0.1436, 0.539], ["Ta", 0.1384, 0.6493, 0.9236], ["Ta", 0.505, 0.0254, 0.6589], ["O", 0.8661, 0.9479, 0.5784], ["O", 0.5837, 0.6537, 0.7017], ["O", 0.6442, 0.9496, 0.6301], ["O", 0.3806, 0.3993, 0.4553], ["Ta", 0.6213, 0.9953, 0.9021], ["O", 0.7599, 0.6498, 0.7669], ["Si", 0.6501, 0.0197, 0.7687], ["O", 0.3803, 0.487, 0.6348], ["O", 0.6751, 0.4175, 0.7191], ["O", 0.6927, 0.1578, 0.5775], ["Ta", 0.2613, 0.0766, 0.5939], ["Ta", 0.9893, 0.216, 0.7681], ["O", 0.996, 0.8117, 0.6419], ["O", 0.2861, 0.022, 0.758], ["O", 0.4475, 0.868, 0.6737], ["O", 0.1782, 0.2492, 0.4753], ["O", 0.0349, 0.2143, 0.9627], ["O", 0.5898, 0.9426, 0.7299], ["Ta", 0.9, 0.7124, 0.7942], ["O", 0.8737, 0.2427, 0.726], ["O", 0.041, 0.3589, 0.7907], ["O", 0.2016, 0.2618, 0.8899], ["O", 0.7541, 0.5455, 0.9559], ["O", 0.6117, 0.6693, 0.5549], ["O", 0.7287, 0.6068, 0.876], ["Ta", 0.9729, 0.6537, 0.666], ["O", 0.7717, 0.2809, 0.481], ["Ta", 0.994, 0.9726, 0.6201], ["Ta", 0.876, 0.3762, 0.5149], ["O", 0.3671, 0.3705, 0.9916], ["O", 0.4431, 0.9624, 0.9059], ["O", 0.079, 0.0705, 0.5721], ["O", 0.1793, 0.4334, 0.5801], ["O", 0.5417, 0.7238, 0.955], ["O", 0.973, 0.4935, 0.5439], ["Ta", 0.174, 0.7466, 0.7404], ["Ta", 0.5076, 0.8298, 0.8295], ["O", 0.2135, 0.5199, 0.951], ["Ta", 0.2781, 0.9172, 0.9166], ["O", 0.3649, 0.0982, 0.686], ["O", 0.801, 0.6963, 0.6738], ["O", 0.5945, 0.1548, 0.888], ["Ta", 0.5014, 0.7845, 0.7215], ["O", 0.7533, 0.3044, 0.6493], ["Si", 0.0758, 0.5343, 0.5758], ["O", 0.0976, 0.8359, 0.9378], ["O", 0.3754, 0.8707, 0.9862], ["O", 0.8821, 0.3763, 0.9881], ["O", 0.9651, 0.6134, 0.9104], ["O", 0.3751, 0.7056, 0.5952], ["O", 0.7857, 0.9753, 0.7819], ["O", 0.9842, 0.742, 0.7475], ["O", 0.1546, 0.8388, 0.7914], ["O", 0.0533, 0.0627, 0.7996], ["O", 0.1129, 0.6114, 0.4511], ["O", 0.4217, 0.4763, 0.5545], ["O", 0.1896, 0.9731, 0.8728], ["Ta", 0.8858, 0.02, 0.8299], ["O", 0.6823, 0.9953, 0.9557], ["O", 0.4276, 0.3113, 0.871], ["O", 0.9633, 0.5775, 0.819], ["O", 0.1378, 0.6613, 0.5632], ["O", 0.6165, 0.4929, 0.617], ["Ta", 0.1094, 0.1471, 0.5158], ["O", 0.5441, 0.5925, 0.4706], ["O", 0.6247, 0.1055, 0.4519], ["Ta", 0.6608, 0.329, 0.6008], ["Ta", 0.4967, 0.5888, 0.5878], ["O", 0.4093, 0.7239, 0.5169], ["O", 0.1582, 0.5751, 0.8689], ["O", 0.9201, 0.8444, 0.8303], ["O", 0.0032, 0.5581, 0.62], ["O", 0.162, 0.0235, 0.6434], ["O", 0.887, 0.8609, 0.9804], ["Ta", 0.0421, 0.2367, 0.9047], ["Ta", 0.5672, 0.3183, 0.9051], ["O", 0.9768, 0.108, 0.8786], ["O", 0.5738, 0.9847, 0.8117], ["O", 0.2074, 0.7977, 0.4919], ["O", 0.1095, 0.1686, 0.7261], ["O", 0.9131, 0.0587, 0.6554], ["O", 0.2513, 0.9086, 0.5716], ["Ta", 0.1289, 0.4986, 0.8173], ["O", 0.7247, 0.366, 0.8942], ["O", 0.5991, 0.1579, 0.6762], ["O", 0.7511, 0.3914, 0.555], ["O", 0.724, 0.7419, 0.4762], ["O", 0.0497, 0.0331, 0.4777], ["O", 0.9048, 0.5242, 0.7045], ["O", 0.284, 0.7442, 0.9141], ["O", 0.3537, 0.8811, 0.8277], ["Ta", 0.5752, 0.6471, 0.9021], ["O", 0.3449, 0.7381, 0.7359], ["O", 0.9802, 0.2507, 0.5291], ["O", 0.1576, 0.8905, 0.7089], ["O", 0.7693, 0.006, 0.8713], ["O", 0.2351, 0.0339, 0.9577], ["O", 0.1839, 0.5961, 0.7769], ["O", 0.6567, 0.1597, 0.7541], ["Ta", 0.7042, 0.9912, 0.5784], ["O", 0.2936, 0.146, 0.8273], ["Ta", 0.2131, 0.0505, 0.7044], ["Ta", 0.2691, 0.7605, 0.5476], ["Ta", 0.7464, 0.5798, 0.713], ["O", 0.5535, 0.2611, 0.9604], ["O", 0.4276, 0.0449, 0.6075], ["Ta", 0.3374, 0.3765, 0.5976], ["O", 0.9603, 0.3771, 0.8929], ["O", 0.8842, 0.8887, 0.4477], ["O", 0.1228, 0.6498, 0.6936], ["O", 0.9313, 0.4522, 0.4644], ["O", 0.8675, 0.1822, 0.8082], ["O", 0.6197, 0.8279, 0.8792], ["O", 0.2637, 0.2312, 0.619], ["O", 0.4964, 0.2905, 0.5984], ["Si", 0.3004, 0.2714, 0.851], ["Ta", 0.2184, 0.9892, 0.8107], ["O", 0.5479, 0.7578, 0.7803], ["Ta", 0.8357, 0.5072, 0.9064], ["Ta", 0.574, 0.7551, 0.5037], ["O", 0.0586, 0.6662, 0.9817], ["O", 0.5092, 0.8894, 0.4672], ["O", 0.6237, 0.9019, 0.5384]]}, "structure_after_r2scan": {"lattice_angstrom": [[11.106, 0.0, 0.0], [0.0, 11.106, 0.0], [0.0, 0.0, 32.097]], "sites_fractional": [["Si", 0.9852, 0.9764, 0.4315], ["Ge", 0.2754, 0.2826, 0.4309], ["Si", 0.018, 0.5098, 0.4282], ["Ge", 0.2108, 0.7294, 0.4373], ["Si", 0.539, 0.9884, 0.4322], ["Ge", 0.7166, 0.2205, 0.4299], ["Si", 0.4787, 0.4916, 0.4354], ["Ge", 0.7799, 0.7747, 0.4241], ["Si", 0.1289, 0.3777, 0.3865], ["Ge", 0.3846, 0.1145, 0.3962], ["Si", 0.1185, 0.8703, 0.3892], ["Ge", 0.3732, 0.6313, 0.3933], ["Si", 0.6097, 0.3739, 0.3913], ["Ge", 0.8833, 0.1284, 0.3915], ["Si", 0.633, 0.8755, 0.3819], ["Ge", 0.884, 0.6206, 0.3865], ["Si", 0.0047, 0.2507, 0.3461], ["Ge", 0.2488, 0.0008, 0.3486], ["Si", 0.0024, 0.749, 0.3441], ["Ge", 0.251, 0.5077, 0.3455], ["Si", 0.4978, 0.2444, 0.3473], ["Ge", 0.7565, 0.0078, 0.3439], ["Si", 0.5001, 0.7479, 0.3461], ["Ge", 0.7429, 0.4958, 0.3473], ["Si", 0.1223, 0.125, 0.3028], ["Ge", 0.3778, 0.375, 0.3028], ["Si", 0.1223, 0.625, 0.3028], ["Ge", 0.3778, 0.875, 0.3028], ["Si", 0.6223, 0.125, 0.3028], ["Ge", 0.8778, 0.375, 0.3028], ["Si", 0.6223, 0.625, 0.3028], ["Ge", 0.8778, 0.875, 0.3028], ["Si", 0.0027, 0.0, 0.2595], ["Ge", 0.2472, 0.25, 0.2595], ["Si", 0.0027, 0.5, 0.2595], ["Ge", 0.2472, 0.75, 0.2595], ["Si", 0.5027, 0.0, 0.2595], ["Ge", 0.7472, 0.25, 0.2595], ["Si", 0.5027, 0.5, 0.2595], ["Ge", 0.7472, 0.75, 0.2595], ["Si", 0.1223, 0.375, 0.2163], ["Ge", 0.3778, 0.125, 0.2163], ["Si", 0.1223, 0.875, 0.2163], ["Ge", 0.3778, 0.625, 0.2163], ["Si", 0.6223, 0.375, 0.2163], ["Ge", 0.8778, 0.125, 0.2163], ["Si", 0.6223, 0.875, 0.2163], ["Ge", 0.8778, 0.625, 0.2163], ["Si", 0.0027, 0.25, 0.173], ["Ge", 0.2472, 0.0, 0.173], ["Si", 0.0027, 0.75, 0.173], ["Ge", 0.2472, 0.5, 0.173], ["Si", 0.5027, 0.25, 0.173], ["Ge", 0.7472, 0.0, 0.173], ["Si", 0.5027, 0.75, 0.173], ["Ge", 0.7472, 0.5, 0.173], ["Si", 0.1223, 0.125, 0.1298], ["Ge", 0.3778, 0.375, 0.1298], ["Si", 0.1223, 0.625, 0.1298], ["Ge", 0.3778, 0.875, 0.1298], ["Si", 0.6223, 0.125, 0.1298], ["Ge", 0.8778, 0.375, 0.1298], ["Si", 0.6223, 0.625, 0.1298], ["Ge", 0.8778, 0.875, 0.1298], ["Si", 0.0005, 0.0056, 0.085], ["Ge", 0.247, 0.2474, 0.0859], ["Si", 0.9988, 0.5054, 0.0877], ["Ge", 0.2439, 0.7499, 0.0854], ["Si", 0.5093, 0.9989, 0.0865], ["Ge", 0.744, 0.2489, 0.0855], ["Si", 0.5019, 0.5053, 0.0867], ["Ge", 0.7481, 0.7417, 0.0874], ["Si", 0.1157, 0.3781, 0.0453], ["Ge", 0.3953, 0.134, 0.0441], ["Si", 0.1194, 0.8788, 0.0422], ["Ge", 0.3776, 0.6279, 0.0416], ["Si", 0.6262, 0.3868, 0.0434], ["Ge", 0.8732, 0.1278, 0.0389], ["Si", 0.6242, 0.8643, 0.0436], ["Ge", 0.906, 0.6545, 0.0439], ["Si", 0.9741, 0.2856, 0.0013], ["Ge", 0.2775, 0.9881, 0.0073], ["Si", 0.0272, 0.8025, 0.9818], ["Ge", 0.2596, 0.4805, 0.0023], ["Si", 0.4823, 0.2882, 0.0026], ["Ge", 0.7775, 0.9563, 0.9999], ["Si", 0.4816, 0.7692, 0.9987], ["Ge", 0.7835, 0.5042, 0.0079], ["O", 0.483, 0.6504, 0.8646], ["O", 0.2489, 0.3763, 0.8228], ["O", 0.535, 0.4696, 0.9184], ["Ta", 0.7226, 0.2214, 0.7055], ["O", 0.271, 0.1288, 0.5385], ["Ta", 0.1393, 0.6414, 0.9229], ["Ta", 0.5091, 0.9962, 0.6536], ["O", 0.8747, 0.9245, 0.5725], ["O", 0.5905, 0.6173, 0.7017], ["O", 0.6488, 0.9258, 0.6246], ["O", 0.3796, 0.3921, 0.4523], ["Ta", 0.6319, 0.9748, 0.8995], ["O", 0.7703, 0.6367, 0.7621], ["Si", 0.6802, 0.9703, 0.7708], ["O", 0.3772, 0.4641, 0.6278], ["O", 0.6903, 0.3817, 0.7207], ["O", 0.6986, 0.1377, 0.5738], ["Ta", 0.2604, 0.0568, 0.5925], ["Ta", 0.9971, 0.1951, 0.7671], ["O", 0.9969, 0.787, 0.6373], ["O", 0.2985, 0.0137, 0.7548], ["O", 0.4688, 0.8443, 0.6757], ["O", 0.1825, 0.2387, 0.4744], ["O", 0.043, 0.217, 0.9626], ["O", 0.6229, 0.8865, 0.7341], ["Ta", 0.8988, 0.7229, 0.7923], ["O", 0.8851, 0.2168, 0.723], ["O", 0.0327, 0.3417, 0.7911], ["O", 0.2173, 0.2496, 0.8893], ["O", 0.7419, 0.5519, 0.9553], ["O", 0.611, 0.6488, 0.5506], ["O", 0.7372, 0.5731, 0.8772], ["Ta", 0.9796, 0.6278, 0.662], ["O", 0.7647, 0.277, 0.4784], ["Ta", 0.9948, 0.9501, 0.6167], ["Ta", 0.8753, 0.3643, 0.5119], ["O", 0.3673, 0.3668, 0.9888], ["O", 0.4532, 0.934, 0.9023], ["O", 0.0794, 0.057, 0.57], ["O", 0.1816, 0.4018, 0.5713], ["O", 0.5427, 0.7101, 0.9573], ["O", 0.9733, 0.4803, 0.5409], ["Ta", 0.1828, 0.73, 0.7397], ["Ta", 0.5163, 0.798, 0.8324], ["O", 0.2154, 0.5125, 0.9496], ["Ta", 0.2869, 0.9021, 0.9166], ["O", 0.3667, 0.0708, 0.6791], ["O", 0.8053, 0.6591, 0.6695], ["O", 0.595, 0.1338, 0.8857], ["Ta", 0.5166, 0.7502, 0.7234], ["O", 0.7509, 0.2748, 0.6482], ["Si", 0.0831, 0.509, 0.5714], ["O", 0.1047, 0.8271, 0.9375], ["O", 0.3753, 0.8644, 0.9837], ["O", 0.8848, 0.3877, 0.979], ["O", 0.9653, 0.5922, 0.9115], ["O", 0.3797, 0.6862, 0.5909], ["O", 0.8126, 0.9117, 0.7851], ["O", 0.9934, 0.7416, 0.7482], ["O", 0.174, 0.8309, 0.7882], ["O", 0.0729, 0.0514, 0.7999], ["O", 0.115, 0.6014, 0.4483], ["O", 0.4274, 0.4547, 0.5488], ["O", 0.2072, 0.9584, 0.8706], ["Ta", 0.9135, 0.9973, 0.8346], ["O", 0.6852, 0.984, 0.9534], ["O", 0.4396, 0.3054, 0.8655], ["O", 0.9612, 0.5805, 0.8142], ["O", 0.1476, 0.6339, 0.5585], ["O", 0.6154, 0.4687, 0.6139], ["Ta", 0.1106, 0.1354, 0.5135], ["O", 0.5459, 0.5801, 0.4673], ["O", 0.6265, 0.0961, 0.449], ["Ta", 0.6635, 0.3049, 0.5986], ["Ta", 0.498, 0.5661, 0.5839], ["O", 0.4095, 0.7121, 0.5126], ["O", 0.1515, 0.568, 0.8668], ["O", 0.9588, 0.831, 0.8356], ["O", 0.0215, 0.5291, 0.6176], ["O", 0.157, 0.0079, 0.6412], ["O", 0.8926, 0.8634, 0.9762], ["Ta", 0.0585, 0.2259, 0.9048], ["Ta", 0.5702, 0.297, 0.9043], ["O", 0.9952, 0.0929, 0.8793], ["O", 0.6, 0.9472, 0.8135], ["O", 0.2076, 0.7864, 0.4891], ["O", 0.1152, 0.152, 0.7245], ["O", 0.9034, 0.0306, 0.6504], ["O", 0.2437, 0.8885, 0.5701], ["Ta", 0.1181, 0.4893, 0.8164], ["O", 0.7313, 0.3397, 0.8989], ["O", 0.6016, 0.1223, 0.6765], ["O", 0.756, 0.3717, 0.5548], ["O", 0.7258, 0.727, 0.4727], ["O", 0.053, 0.0237, 0.4745], ["O", 0.9189, 0.5014, 0.7034], ["O", 0.2871, 0.7304, 0.912], ["O", 0.3724, 0.8706, 0.8238], ["Ta", 0.5914, 0.6232, 0.9077], ["O", 0.3517, 0.7163, 0.7332], ["O", 0.9771, 0.2359, 0.5244], ["O", 0.1669, 0.8739, 0.7064], ["O", 0.7848, 0.9904, 0.8714], ["O", 0.2415, 0.0284, 0.9547], ["O", 0.1813, 0.5803, 0.7752], ["O", 0.6864, 0.1066, 0.752], ["Ta", 0.7133, 0.971, 0.5739], ["O", 0.3059, 0.1403, 0.8244], ["Ta", 0.2187, 0.0329, 0.7025], ["Ta", 0.2705, 0.7437, 0.5441], ["Ta", 0.7581, 0.549, 0.7125], ["O", 0.5447, 0.2422, 0.9592], ["O", 0.4278, 0.0151, 0.6025], ["Ta", 0.3408, 0.3508, 0.5911], ["O", 0.9706, 0.3591, 0.89], ["O", 0.8799, 0.8858, 0.4456], ["O", 0.123, 0.6385, 0.6922], ["O", 0.9345, 0.4385, 0.4614], ["O", 0.8716, 0.1395, 0.803], ["O", 0.6395, 0.8032, 0.8804], ["O", 0.2696, 0.212, 0.6174], ["O", 0.4996, 0.2653, 0.5936], ["Si", 0.3085, 0.2665, 0.8485], ["Ta", 0.2394, 0.98, 0.8092], ["O", 0.5449, 0.7178, 0.7836], ["Ta", 0.842, 0.482, 0.9111], ["Ta", 0.5756, 0.7399, 0.4999], ["O", 0.0588, 0.6577, 0.9795], ["O", 0.5125, 0.8786, 0.4642], ["O", 0.6299, 0.8834, 0.5347]]}, "definitions": "The barrier for holes is the channel's valence edge less the insulator's, and that for electrons is the insulator's conduction edge less the channel's. By our own rule, the glass's valence edge passes over one filled level for every 20 anions, which in oxides usually puts it 0.2 to 0.7 eV under the highest, and with nitrogen can put it further. Its conduction edge passes over up to as many empty levels that are spread over fewer than ten atoms.", "run_times": ["r²SCAN and HSE06 on the channel's crystal in our DFT code (8 atoms): 40 s on 16 vCPUs (AMD EPYC).", "melt, quench and vibrations of the glass with PET-MAD, 6 runs (100 atoms): 1,555 to 1,980 s each on 4 vCPUs (AMD EPYC).", "r²SCAN relaxation of the glass in our DFT code, 6 runs (100 atoms): 198 to 371 s each on 16 vCPUs (AMD EPYC, Intel Xeon).", "levels of the glass in our DFT code, once with HSE06 and twice with dielectric-dependent PBE0, 6 runs (100 atoms): 230 to 503 s each on 16 vCPUs (AMD EPYC, Intel Xeon).", "melt and quench of the insulator on the channel with PET-MAD, 10 runs (218 atoms): 597 to 1,626 s each on 16 vCPUs (AMD EPYC, Intel Xeon).", "r²SCAN relaxation of the stack in our DFT code, 10 runs (218 atoms): 167 to 745 s each on 16 vCPUs (AMD EPYC, Intel Xeon)."]}